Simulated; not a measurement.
{"formula": "MgNi6Al3", "space_group": "P2_1/m", "property": "plasma frequency and Fermi velocity", "method": {"name": "r²SCAN", "program": "The DFT code and BoltzTraP2 26.3.1", "known_error": "In our tests on 28 metals, its plasma frequencies missed the measured ones by 13% in the median and were mostly too high, most of all in the magnets Fe and FeSn, at 1.7 and 2.6 times the measured."}, "notes": ["BoltzTraP2 interpolated the bands from 13224 irreducible k-points. The sums over the Fermi surface are at 300 K, without spin–orbit coupling. The plasma frequency is Drude's, unscreened. All electrons are taken to have one mean free path λ, which isn't calculated. Correlations that make electrons heavier are left out."], "values": {"plasma_frequency_eV": 3.53, "rms_fermi_velocity_1e5_m_per_s": 3.27, "resistivity_times_mean_free_path_1e-16_ohm_m2": 14.4, "lowest_plasma_frequency_eV": 2.58, "highest_plasma_frequency_eV": 4.13, "resistivity_times_mean_free_path_along_best_axis_1e-16_ohm_m2": 11.5, "resistivity_times_mean_free_path_along_worst_axis_1e-16_ohm_m2": 23.5}, "structure": {"cell": {"a": 7.494, "b": 3.823, "c": 8.299, "beta": 97.66}, "sites": [["Mg", "2e", 0.0568, 0.25, 0.3906], ["Ni", "2e", 0.1627, 0.25, 0.7232], ["Ni", "2e", 0.3705, 0.25, 0.3063], ["Ni", "2e", 0.542, 0.25, 0.8988], ["Ni", "2e", 0.7298, 0.25, 0.4917], ["Ni", "2e", 0.846, 0.25, 0.7961], ["Ni", "2e", 0.9412, 0.25, 0.0881], ["Al", "2e", 0.2458, 0.25, 0.0242], ["Al", "2e", 0.4474, 0.25, 0.6043], ["Al", "2e", 0.654, 0.25, 0.1925]], "relaxed_in": "r²SCAN", "starting_structure": "a calculated one from the Alexandria database"}, "ground_state": {"method": "r²SCAN", "program": "dft", "energy_above_hull_meV_per_atom": 39, "magnetic_order": "none"}, "notes_on_the_results": {"notes": ["The plasma frequency is 4.13 eV at 17° from [101], 3.70 along b and 2.58 at 11° from [10−1], with a root mean square of 3.53. On their own k-mesh, these sums have 0.53 states per eV and atom at the Fermi level.", "The resistivity times λ is 11.5 × 10⁻¹⁶ Ω m² at 14° from [101], 12.8 along b and 23.5 at 9° from [10−1], with a harmonic mean of 14.4."]}, "run_times": {"this_property": ["r²SCAN single point with band energies, 40 runs (20 atoms, 200 k-points): from 24 s (bands at 95 k-points) to 68 s (bands at 612 k-points) on 16 vCPUs, summing to 26 min.", "BoltzTraP2, band interpolation and Boltzmann transport, 4 runs (20 atoms, 9 bands): from 3 s (95 irreducible k-points) to 17 s (1,752 irreducible k-points) on 4 vCPUs (AMD EPYC), summing to 29 s.", "BoltzTraP2, band interpolation and Boltzmann transport, 2 runs (20 atoms, 9 bands): 47 s (4,896 irreducible k-points) and 9.3 min (13,224 irreducible k-points) on 32 vCPUs.", "Together these used 12 vCPU-hours."]}}